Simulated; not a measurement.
{"formula": "ScPSe", "space_group": "Pnma", "property": "optical response and colour of a metal", "method": {"name": "r²SCAN", "program": "dft", "known_error": "In our tests on 21 metals, its reflectance near 633 nm missed the measured one by 4 percentage points in the median, but by 19 to 28 in copper, TiN and AuAl₂, and in an earlier test by 38 in VN."}, "notes": ["The spectrum is that of independent particles, without local fields or spin–orbit coupling. The free electrons' damping isn't calculated, but taken as 0.1 eV. The transitions between bands are smeared by 0.1 eV, and their lifetimes, which would smooth peaks and dips, are left out.", "A reflectance is a flat surface's at normal incidence, and the colour is that of its mirror reflection in daylight. They and ε are means over polarisations. The film is free-standing and has that mean ε, and the sunlight is AM1.5G. The sphere is far smaller than the wavelength, and a value for a range is a mean over photon energy."], "caution": "Some of these results are doubtful; see the notes after them.", "structure": {"cell": {"a": 6.842, "b": 3.602, "c": 8.954}, "sites": [["Sc", "4c", 0.2239, 0.25, 0.1641], ["P", "4c", 0.0933, 0.25, 0.4618], ["Se", "4c", 0.0812, 0.25, 0.8503]], "relaxed_in": "r²SCAN", "starting_structure": "a calculated one from the Alexandria database"}, "values": {"unscreened_plasma_energy_of_free_electrons_eV": null, "polarisation_of_plasmon_and_onset": "none, as they are those of the mean ε", "lowest_plasmon_eV": null, "interband_onset_eV": 0.38, "reflectance_percent": {"450 nm": 46, "550 nm": 44, "633 nm": 43, "650 nm": 43}, "permittivity_at_633_nm": {"ε1": 17, "ε2": 11}, "interband_ε2": {"0.5 eV": 4.1, "0.75 eV": 5.4, "1 eV": 5.2, "1.25 eV": 9.5, "1.5 eV": 9.4, "2 eV": 11, "3 eV": 18, "5 eV": 13}, "colour_CIELAB": {"L*": 72, "a*": -1, "b*": -2, "C*": 2}, "sunlight_absorbed_by_an_opaque_piece_percent": 57, "daylight_through_a_10_nm_film_percent": 28, "width_of_hyperbolic_range_eV": 0.0, "absorption_of_a_small_sphere_in_water_um2_per_um3": {"400 to 700 nm": 6.3, "700 to 1350 nm": 2.0}, "mean_interband_ε2_from_800_to_2500_nm": 7.0}, "ground_state": {"method": "r²SCAN", "program": "dft", "energy_above_hull_meV_per_atom": 71, "magnetic_order": "none"}, "notes_on_the_results": {"notes": ["In this method it is a semimetal, whose few free carriers depend on how the Fermi level is smeared. Their plasma energy comes out about 0.4 eV (0.5 along a, 0.5 along b and 0.3 along c), which is too rough to count as a value, and the plasmon gets none either.", "Up to 8 eV, the mean ε₂ of the transitions between bands has a local peak of 19 at 3.2 eV. It first reaches 1 at 0.38 eV.", "At 633 nm, by axis, ε is 21 + 12i along a, 16 + 17i along b and 16 + 4.0i along c. Depending on the polarisation, it reflects 45% along a, 47% along b and 36% along c, a contrast of 10 points by the unrounded values.", "The absorption of a small sphere of it in water has no strong, clear peak between 0.5 and 5 eV, but rises to 42 μm² per μm³ by 5 eV. The sphere's plasmon needs ε₁ near −3.5 and a small ε₂.", "From 4.45 eV to 4.75 eV, ε₁ is negative for one polarisation and positive for another. But to count as hyperbolic it has to be larger in size than ε₂ in both, and no such range is 0.05 eV wide. Within that stretch it comes nearest at 4.54 eV, where ε is 0.12 + 17i along a, 1.3 + 16i along b and −1.1 + 14i along c.", "The remaining notes are on the crystal's structure and ground state.", "The ground state's bands, in r²SCAN, touch or overlap only slightly, and that functional can close a real gap."]}, "run_times": {"this_property": ["r²SCAN single point with independent-particle optics (12 atoms, 270 k-points, 135-point k-mesh for the optics, 150 bands, k·p interpolation between the k-points): 84 s on 4 vCPUs (AMD EPYC)."]}}